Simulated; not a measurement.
{"formula": "TlSbSeS", "space_group": "P-1", "property": "refractive index and optical absorption", "method": {"name": "r²SCAN+rVV10 by independent particles, moved to HSE06's gap, without excitons, local fields, phonons or spin–orbit coupling", "program": "dft", "known_error": "In our tests on 54 crystals with direct gaps over 1.2 eV, it missed the refractive index measured below the gap by 3% on average, while Abbe numbers were about a quarter too high, and absorption near the edge was often only half the measured."}, "notes": ["Local fields, which are strong in a molecule or a molecular ion, would lower the index most along its bonds, and can halve the birefringence. If p, d or f levels of Tl and Sb form a band edge, spin–orbit coupling mixes them, which can brighten a weak or forbidden transition, though not one that parity forbids, and can shrink the spread between polarisations.", "The onsets share the error of HSE06's gap. In our tests on 150 semiconductors to which it gave 1 to 4 eV, HSE06 missed the measured gap by 0.3 eV on average, and was up to about 1 eV too narrow in ionic ones.", "Coordinates of k are in the reciprocal axes of the conventional cell.", "The remaining notes are on the crystal's structure and ground state.", "Without spin–orbit coupling, a narrow gap in r²SCAN+rVV10 of a compound of Sb, Te, Hg or Tl can be too wide as well as too narrow."], "caution": "Some of these results are doubtful; see the notes after them.", "structure": {"cell": {"a": 6.14, "b": 6.333, "c": 7.06, "alpha": 72.11, "beta": 59.8, "gamma": 81.96}, "sites": [["Tl", "2i", 0.1156, 0.3692, 0.2161], ["Sb", "2i", 0.3737, 0.0979, 0.7585], ["Se", "2i", 0.2147, 0.839, 0.2501], ["S", "2i", 0.4432, 0.733, 0.6814]], "relaxed_in": "r²SCAN+rVV10", "starting_structure": "a calculated one, made by putting other elements into a structure from the Materials Project or the Crystallography Open Database and relaxing it with the learned potential PET-OMat"}, "values": {"refractive_index_at_long_wavelengths": 3.27, "electronic_permittivity": 10.7, "refractive_index_at_589_nm": 4.06, "refractive_index_at_589_nm_by_polarisation": {"at 29° from a": 3.33, "at 17° from b": 4.11, "at 25° from c": 4.63}, "birefringence_at_long_wavelengths": 0.687, "birefringence_at_589_nm": 1.305, "abbe_number": null, "onset_of_direct_absorption_at_1_per_μm_eV": 1.65, "onset_above_band_gap_eV": 0.42, "onset_of_direct_absorption_at_10_per_μm_eV": 2.13, "direct_absorption_at_589_nm_per_μm": 9.2, "efficiency_of_an_ideal_solar_cell_0.5_μm_thick_by_direct_absorption_percent": 21.9}, "ground_state": {"method": "r²SCAN+rVV10", "program": "dft", "energy_above_hull_meV_per_atom": 15, "magnetic_order": "none"}, "notes_on_the_results": {"notes": ["Every transition is moved up by 0.29 eV, which makes the least direct gap 1.43 eV, as in HSE06. The band gap in HSE06 is 1.23 eV, and without phonons nothing is absorbed between the two.", "The transition across r²SCAN+rVV10's least direct gap, at the zone-boundary point k = (0.5, 0.5, 0.5), is forbidden or nearly so: its Kane energy 2|p|²/m is under 0.01 eV. The first transition at that point whose mean Kane energy is 1 eV or more lies 1.39 eV higher.", "Some polarisation reaches 1 per μm at 1.63 eV, and at 1.77 eV all of them do, a spread of 0.14 eV. The first polarisation lies at 31° from c and the last at 26° from b, 81° apart.", "Up to 8 eV, the mean ε₂, smoothed by 0.1 eV, has a peak of 18 at 3.1 eV.", "Light of 589 nm lies above the direct gap, so the index there is the real part of a complex one, which we haven't tested and which can change fast with the wavelength. The mean index rises by 0.3930 from 656 to 486 nm, for an Abbe number of 7.8, which doesn't count, since the crystal absorbs at or near those wavelengths.", "Sunlight (AM1.5G) offers 38.4 mA/cm² above the band gap of 1.23 eV, of which a film 500 nm thick on a mirror, with no reflection at its front, absorbs 25.7 by direct transitions. With only the radiative loss of a perfect absorber with that gap, a film's efficiency would be 21.9%.", "Spin–orbit coupling, which is left out, narrows the band gap by 0.05 eV, but hardly changes the least direct one."]}, "run_times": {"this_property": ["HSE06 single point with band energies (8 atoms, 80 k-points, bands at 7 k-points): 28 s on 16 vCPUs (Intel Xeon 6975P-C).", "r²SCAN+rVV10 single point with independent-particle optics (8 atoms, 150 k-points, 75-point k-mesh for the optics, 91 bands, k·p interpolation between the k-points): 24 s on 16 vCPUs (Intel Xeon).", "r²SCAN+rVV10 single point with independent-particle optics (8 atoms, 150 k-points, 1 k-point for the optics, 13 empty bands): 21 s on 16 vCPUs (Intel Xeon).", "Together these used 19 vCPU-minutes."]}}